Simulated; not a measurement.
{"formula": "CaSO4", "space_group": "Cmcm", "property": "point defect", "of": {"defect": "Cl on O's site", "site": ["O", "8g", 0.1702, 0.512, 0.25]}, "method": {"name": "r²SCAN supercell at one k-point, searched from several starting structures in PBEsol, corrected for its size, and set against HSE06's band edges", "program": "VASP 6.6.1, with our DFT code for the band edges and the permittivity, and pydefect 0.10.1 for the correction", "known_error": "Twenty donors' levels were 0.15 eV from measured ones on average, but the seven deeper than 0.1 eV were 0.4 off and the worst 1.4, and localised holes were up to 0.8 eV too deep; formation energies were 0.5 eV off for Schottky and Frenkel pairs, nearly all in halides, and a like calculation of neutral oxygen vacancies was 0.8 eV off."}, "notes": ["The remaining notes are on the crystal's structure and ground state.", "The gap in r²SCAN is typically 20 to 30% too narrow, by our tests."], "caution": "Some of these results are doubtful; see the notes after them.", "structure": {"cell": {"a": 7.005, "b": 6.203, "c": 7.011}, "sites": [["Ca", "4c", 0, 0.1495, 0.25], ["S", "4c", 0, 0.6531, 0.25], ["O", "8f", 0, 0.2036, 0.5813], ["O", "8g", 0.1702, 0.512, 0.25]], "relaxed_in": "r²SCAN", "starting_structure": "a measured one from the Crystallography Open Database"}, "values": {"host_band_gap_eV": 8.09, "stable_charges": [1, 0, -1], "transition_levels": [{"charges": "+1/0", "above_valence_band_eV": null, "below_conduction_band_eV": null}, {"charges": "0/-1", "above_valence_band_eV": 3.93, "below_conduction_band_eV": 4.17, "kind": "hole localised at the defect"}], "formation_energy_with_fermi_level_at_valence_band_top_eV": {"+1": -0.49, "0": 2.84, "-1": 6.77}, "formation_energy_with_fermi_level_in_mid_gap_eV": 2.72, "growth_for_these_energies": {"favours_the_defect": "most", "chemical_potentials_from_elements_at_0_K_eV": {"Cl": -1.2, "O": -2.13}, "in_equilibrium_with": ["Cl₂ gas at 1000 K and 1 bar", "elemental S", "solid CaCl₂ from the Materials Project"]}, "unpaired_electrons": {"+1": 0, "0": 1, "-1": 0}, "capture_of_a_carrier": {"charge_before": 0, "captures": "electron", "zero_phonon_line_eV": 4.17, "relaxation_energy_eV": 2.1, "mean_phonon_energy_meV": 66, "huang_rhys_factor": 32.1, "classical_barrier_to_nonradiative_capture_eV": 0.51, "emission_peak_if_radiative_eV": 2.07, "emission_width_at_300_K_eV": 0.95}}, "ground_state": {"method": "r²SCAN", "program": "our DFT code", "energy_above_hull_meV_per_atom": 0, "magnetic_order": "none"}, "notes_on_the_results": {"notes": ["Charges from +1 to −1 were calculated, in a supercell of 72 atoms whose images lie 9.9 Å apart. There, at one mean-value k-point, away from Γ, VASP relaxed ten defect structures with PBEsol, and then, with r²SCAN, the best at each charge that the defect held. A relaxation stops, often at its first step in the second functional, once it is predicted to gain under 4 meV more in the first or 8 meV in the second, and that gain is counted. One that runs out of steps may have up to 50 meV left. The size correction (after Kumagai and Oba) uses a static permittivity of 5.8 to 7.3 by axis. Of two sites it is on the one that is lowest at a charge of +1, by 0.38 eV in PBEsol. Its other charges were started only there, and on another site its levels may differ.", "Aligned by the mean electrostatic potential, HSE06's valence-band top lies 0.83 eV below r²SCAN's, and its conduction-band bottom 0.36 eV above r²SCAN's, whose gap is 6.90 eV with the supercell's settings. Unless it is said below, a deep level stays put while those edges move, so its depth changes by that edge's shift.", "The level (+1/0) isn't settled, since if the localised hole comes out too deep, it comes out too near the valence band. The crossing (+1/−1) doesn't depend on that, and lies 3.63 eV above the valence-band top. At the level (0/−1) the hole is localised on and around one S (one with 3 O neighbours). Its energy is taken from the orbital that it empties, in the distorted cell with that orbital filled, since r²SCAN would spread it out, and moves with the valence-band top from r²SCAN to HSE06.", "At a charge of +1, it has 1 S at 1.99 Å and 2 Ca at 2.73 to 2.78 Å, where O had 1 S at 1.48 Å and 2 Ca at 2.46 to 2.55 Å. At a charge of −1, it has 3 Ca at 2.63 to 2.78 Å, 7 O at 2.76 to 3.08 Å and 2 S at 2.77 to 3.01 Å, where O had 2 S at 1.48 to 3.21 Å, 3 O at 2.44 to 2.92 Å and 2 Ca at 2.46 to 2.55 Å, and lies 1.5 Å off the site, and one O atom has moved 0.9 Å away from the defect's site. At a charge of 0 the defect has the localised hole. 36% of its orbital is on one S, with 25% on one Cl and 33% in all on three O nearby. The S's 3 bonds to O, of 1.53 Å, shorten by 0.05 Å. Of the atoms that hold it, one Cl and one O close from 4.21 to 3.64 Å.", "At a charge of 0 the defect can capture an electron from the conduction-band bottom, which frees 4.17 eV. The atoms then move, by 5.0 amu^½ Å in mass-weighted distance, and give 2.10 eV to phonons, so the emission peaks at 2.07 eV. Of that relaxation, 0.50 eV is the correction for the cell's size, mostly for the ions' polarisation beyond it. The motion and its forces are only those within the cell. By the forces that set off that motion, the phonons' mean energy is 66 meV, and so the Huang–Rhys factor is 32. That makes the band 0.87 eV wide at half its height in the cold, and 0.95 eV at 300 K. The two states' parabolas cross 0.51 eV up, which is the classical barrier to capture without light. Any error in HSE06's gap passes into these energies. Stiff modes rule the phonons' mean energy, so the Huang–Rhys factor is a lower bound. In our tests in GaN, this method's emission peaks were 0.15 to 0.9 eV too low.", "By this method a hole also traps itself in the perfect crystal, by 0.80 eV, so no more than the rest of its depth binds it to the defect.", "These numbers aren't settled, and are only for information. Counted from the valence-band top, the runs put the level (+1/0) at 3.33 eV.", "Cl₂ and O₂ are taken as no richer than at 1000 K and 1 bar, and all else is at 0 K. With the Fermi level less than 0.49 eV above the valence-band top, or less than 1.33 eV below the conduction-band bottom, its energy is below zero, so it would form until it had pushed the Fermi level back.", "The charge 0 is stable by only 0.30 eV, which is within this method's error, so it may not be stable at all. Only the nearest neighbours are listed, so longer bonds may be left out. HSE06 often makes so wide a gap too narrow, by a few tenths of an eV or, in the widest, by over 2 eV, so levels may lie further from one edge or both than is given, and one just inside the true gap may be missed. The edges' error also passes into the formation energies of charged states, and of those with a shallow or localised carrier."]}, "run_times": {"this_property": ["Our DFT code, r²SCAN single point (12 atoms, 72 k-points): 7 s on 4 vCPUs (AMD EPYC).", "Our DFT code, HSE06 single point (12 atoms, 32 k-points): 12 s on 16 vCPUs (AMD EPYC).", "Our DFT code, r²SCAN single point with band energies (12 atoms, 108 k-points, bands at 4 k-points): 8 s on 4 vCPUs (AMD EPYC).", "Our DFT code, r²SCAN DFPT Γ-point phonons, permittivity and Born charges with their ground state (12 atoms, 72 k-points, further k-points of its own for the field's response): 16 s on 16 vCPUs (AMD EPYC).", "pydefect, finite-size charge corrections, 14 runs: 2 to 3 s each on 4 vCPUs, summing to 33 s.", "Its runs, timed or not, include those on the perfect crystal, and any on an element, but not those behind its hull of competing phases."]}}